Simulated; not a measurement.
{"subject": "Segregation of Sb in place of Si to the Σ3 (111)[1-10] symmetric tilt boundary of NiSi2 (fluorite)", "series": ["Guests in place of Si at the Σ3 (111)[1-10] symmetric tilt boundary of NiSi2 (fluorite), in which the guest changes", "Sb in place of Si at the grain boundaries of NiSi2 (fluorite), in which the boundary changes"], "method": "Plane-wave PAW r²SCAN, at a cutoff of 480 eV, with no spin–orbit coupling, zero-point energy or entropy. The periodic cell has 210 sites and one guest for every 0.88 nm² of the boundary, 10.1 Å from its images. Its size is fixed, and its second boundary, whose atoms are held, is 16.4 Å away. The learned potential PET-MAD proposed forms at the boundary from 24 starts. r²SCAN relaxed 2 of those forms, mostly the likeliest to be lowest. The perfect crystal, in a cell of 96 sites, was searched likewise. Throughout, the perfect crystal included, the guest replaces one Si atom. It may prefer another sort of site, which isn't compared here. A guest beside a vacancy wasn't tried, and a large one may lie lower there. Relaxations ran to 0.015 eV/Å, looser than the program's default, on 4 k-points with a Gaussian smearing of 0.25 eV. Each energy is a single point on 21 k-points, at a smearing of 0.15 eV, with a search for lower electronic states, extrapolated to no smearing. In those the program solves a few k-points and interpolates to the rest, which isn't its default, and the search's trials take a coarser mesh. The other cells' meshes are about as dense. The other methods are such single points on r²SCAN's lowest structures, scaled to their own volume of NiSi2: PBEsol (360 eV, lengths × 1.0007) and RPBE (360 eV, lengths × 1.0174). Neighbours are an element's atoms up to 1.25 times as far as its nearest. A segregation energy is a form's energy less that of the guest's lowest form in the perfect crystal, so a negative one means that the boundary binds it. Whether the guest would dissolve or precipitate isn't tested.", "known_errors": "In our tests on 6 cases in conducting compounds, twice the area moved the lowest segregation energy by 0.03 eV on average (3% of the mean size, and at most 0.05 eV), and the change in the work of separation by 0.02 eV on average (2% of the mean size, and at most 0.03 eV). Harder searches on other potentials found a form over 0.05 eV lower, in the bulk or at the boundary, in 1 of 20 random cases, and on the faces in 1 of 20. The wider cells were of NiAl, RuAl and TiN, the searches were in those, ZrN and TaN, and neither had a silicide or an antisite. ", "lab_check": "Too few measurements could be compared to pass or fail our segregation energies in conducting compounds. Against the only one, a loosely measured free energy in NiAl, r²SCAN bound the guest too strongly, by 438% of the measured size.", "clean_boundary": {"method": "r²SCAN", "crystal": "fluorite", "sigma": 3, "disorientation_deg": 60.0, "energy_J_m2": 0.639, "excess_volume_A": 0.82, "work_of_separation_J_m2": 1.59, "roomiest_hole_radius_A": 2.51, "roomiest_hole_radius_in_the_bulk_A": 2.33, "repeat_in_coincidence_cells": 1, "found_by": "A search of 7,980 trials on interatomic potentials, ranked by the learned PET-MAD, varied the grains' slide, the boundary's number of atoms and its repeat, at the crystal's composition. r²SCAN relaxed the lowest candidates, and this is the lowest of those that ended soundly, or the simplest that ties with it."}, "in_the_perfect_crystal": [{"form": "in place of Si", "r²SCAN": {"site_without_the_guest": {"neighbours": "4 Ni at a mean 2.33 Å and 6 Si at a mean 2.69 Å", "Voronoi_volume_A3": 14.0}, "guest_to_neighbours_A": {"Ni": [2.46, 2.46, 2.46, 2.46], "Si": [2.79, 2.79, 2.79, 2.79, 2.79, 2.79]}, "guest_Voronoi_volume_A3": 16.0, "largest_move_of_the_host_A": 0.13, "guest_Bader_charge_e": 0.29}}], "at_the_boundary": [{"form": "in place of Si, 1.2 Å from the plane (the roomiest site)", "such_places_per_nm2": 15.92, "r²SCAN": {"site_without_the_guest": {"neighbours": "3 Ni at a mean 2.37 Å and 4 Si at a mean 2.58 Å", "Voronoi_volume_A3": 17.7}, "guest_to_neighbours_A": {"Ni": [2.51, 2.51, 2.52], "Si": [2.52, 2.86, 2.87, 2.87]}, "guest_Voronoi_volume_A3": 21.3, "largest_move_of_the_host_A": 0.34, "guest_Bader_charge_e": 0.17, "segregation_energy_eV": -1.89}}, {"form": "in place of Si, 2.7 Å from the plane (the tightest site)", "such_places_per_nm2": 15.92, "r²SCAN": {"site_without_the_guest": {"neighbours": "4 Ni at a mean 2.32 Å and 6 Si at a mean 2.70 Å", "Voronoi_volume_A3": 13.9}, "guest_to_neighbours_A": {"Ni": [2.39, 2.39, 2.39, 2.56], "Si": [2.77, 2.78, 2.78, 2.85, 2.85, 2.86]}, "guest_Voronoi_volume_A3": 16.0, "largest_move_of_the_host_A": 0.18, "guest_Bader_charge_e": 0.34, "segregation_energy_eV": -0.44}}], "lowest_form": {"segregation_energy_eV": {"r²SCAN": -1.89, "PBEsol": -1.72, "RPBE": -1.54}, "agreement": "The methods agree on the sign. In r²SCAN, PBEsol and RPBE the boundary binds the guest. They span 0.35 eV, or 19% of the largest."}, "cohesion": {"method": "The cell is parted at the weakest cut that was found for the clean boundary (others may be as weak) by 13 Å of vacuum, with a dipole correction, and relaxed. The change in the work of separation is the guest's energy on the faces less that in its lowest form at the boundary (Rice and Wang's measure), so a positive one strengthens it and a negative one embrittles it. This is ideal brittle parting, with no plasticity, and it matters only as far as the guest gathers there. r²SCAN relaxed 2 of the potential's forms on the faces.", "lab_check": "Too few measurements could be compared to pass or fail our changes to cohesion in conducting compounds. r²SCAN had the right sign for 0 of 2 guests that mechanical tests find to strengthen NiAl's boundaries, or for 2 of 2 with the guest left where the cut finds it. No other compound was checked.", "with_the_guest_in_its_lowest_form_on_or_just_under_either_face": {"form": "in place of Si, 0.6 Å beyond the outermost plane of a face that ends in Si", "r²SCAN": {"site_without_the_guest": {"neighbours": "3 Ni at a mean 2.31 Å and 3 Si at a mean 2.60 Å"}, "guest_off_that_site_A": 0.62, "guest_to_neighbours_A": {"Ni": [2.59, 2.59, 2.59], "Si": [2.95, 2.95, 2.95]}, "largest_move_of_the_host_A": 0.05, "guest_Bader_charge_e": 0.3, "change_in_work_function_eV": -0.1, "segregation_energy_eV": -2.53}, "change_in_work_of_separation_eV_per_guest": {"r²SCAN": -0.63, "PBEsol": -0.5, "RPBE": -0.53}, "at_this_coverage": {"r²SCAN": {"J_m2": -0.11, "percent_of_the_clean_work": -7.2}}, "agreement": "The methods agree on the sign. In r²SCAN, PBEsol and RPBE it lowers the work of separation of the boundary. They span 0.13 eV, or 21% of the largest."}, "with_the_guest_left_where_that_cut_finds_it": "the same form"}, "structure": {"about": "The lowest form at the boundary, relaxed in r²SCAN, in Å, from the guest outwards. The boundary is normal to z.", "cell": [[9.521, -3.298, 0.0], [7.617, 6.597, 0.0], [0.0, 0.0, 32.734]], "atoms": "Sb 0.00 0.00 0.00; Ni -1.93 1.12 -1.16; Ni 1.93 1.11 -1.16; Si 0.00 0.00 2.52; Ni 0.00 -2.24 -1.16; Si 0.00 2.23 -1.79; Si 1.94 -1.12 -1.79; Si -1.94 -1.12 -1.79; Si -1.91 3.30 -0.23; Si -1.90 -3.30 -0.23; Si 3.81 0.00 -0.23; Si -3.81 0.01 -0.23; Si 1.90 -3.30 -0.23; Si 1.91 3.30 -0.23; Ni -1.91 1.11 3.13; Ni 0.00 -2.21 3.13; Ni 1.92 1.10 3.13; Si 0.00 -2.19 -3.38; Si -1.90 1.10 -3.38; Si 1.90 1.10 -3.38; Si -1.93 -1.12 3.70; Si 0.00 2.23 3.71; Si 1.94 -1.12 3.71; Si -3.80 0.01 2.19; Si -1.89 -3.29 2.19; Si -1.90 3.29 2.19; Si 1.90 -3.29 2.19; Si 1.91 3.29 2.19; Si 3.80 0.01 2.19; Ni 0.00 4.39 -1.12; Ni -3.81 -2.20 -1.12; Ni 3.80 -2.20 -1.12; Si 3.83 2.21 -1.70; Si -3.83 2.21 -1.70; Ni -1.91 -1.10 -4.19; Ni 1.91 -1.10 -4.19; Si 0.00 -4.42 -1.70; Ni 0.00 2.21 -4.19; Si 0.00 0.00 -4.90; Ni -3.81 -2.20 3.07; Ni 0.00 4.40 3.07; Ni 3.82 -2.20 3.07; Si -3.81 -2.19 -3.36; Si 3.81 -2.19 -3.36; Si 0.00 4.40 -3.35; Si -3.82 2.21 3.67; Si 0.00 -4.41 3.67; Si 3.82 2.20 3.67; Si 0.00 -2.21 5.35; Si -1.91 1.11 5.35; Si 1.92 1.11 5.35; Ni 5.71 1.10 -1.11; Ni 0.00 -4.40 -4.15; Ni -3.81 2.20 -4.15; Ni 3.81 2.20 -4.15; Si -5.71 -1.10 -1.69; Si -1.90 -3.30 -4.89; Si 1.91 -3.30 -4.89; Si -3.81 0.01 -4.89; Si 3.82 0.01 -4.89; Si -1.91 3.31 -4.89; Si 1.91 3.31 -4.89; Ni -1.90 -1.10 6.13; Ni 1.91 -1.10 6.13; Ni 0.01 2.21 6.13; Ni 5.72 1.10 3.07; Si 5.71 1.10 -3.35; Si 0.01 0.01 6.84; Si -1.90 -1.09 -6.48; Si 1.91 -1.09 -6.48; Si 0.00 2.21 -6.48; Si -5.71 -1.10 3.64; Si -3.81 -2.20 5.31; Si 3.82 -2.20 5.31; Si 0.01 4.41 5.31; Ni -5.71 -1.10 -4.15; Ni 0.00 0.01 -7.24; Ni 0.01 -4.40 6.12; Ni -3.81 2.21 6.12; Ni 3.82 2.21 6.12; Si 0.00 -4.39 -6.46; Si -3.81 2.21 -6.46; Si 3.81 2.21 -6.46; Si -3.81 0.01 6.84; Si -1.89 -3.30 6.85; Si 1.91 -3.30 6.84; Si -1.90 3.30 6.85; Si 1.91 3.31 6.84; Si 3.81 0.01 6.85; Si 5.72 1.10 5.31; Ni -1.90 -3.29 -7.23; Ni 1.91 -3.30 -7.23; Ni -3.81 0.01 -7.23; Ni 3.81 0.01 -7.23; Ni -1.91 3.31 -7.23; Ni 1.91 3.31 -7.23; Si 0.00 -2.19 -8.00; Si -1.91 1.11 -8.00; Si 1.91 1.11 -8.00; Ni -5.71 -1.09 6.11; Si -5.71 -1.09 -6.46; Si -1.90 -1.09 8.43; Si 1.91 -1.09 8.43; Si 0.01 2.21 8.43; Si -3.81 -2.19 -8.00; Si 3.81 -2.19 -8.00; Si 0.00 4.40 -8.00; Ni 0.00 0.01 9.19; Si 0.01 -4.39 8.42; Si -3.81 2.21 8.42; Si 3.82 2.21 8.43; Si 0.00 0.01 -9.58; Si 5.71 1.11 -8.00; Ni 1.91 -3.29 9.19; Ni -3.81 0.01 9.18; Ni -1.90 -3.29 9.19; Ni 1.91 3.31 9.19; Ni 3.81 0.01 9.19; Ni -1.90 3.30 9.19; Si 0.01 -2.19 9.95; Si -1.90 1.11 9.95; Si 1.91 1.11 9.95; Si -5.71 -1.09 8.41; Si -1.90 -3.29 -9.58; Si 1.91 -3.29 -9.58; Si -3.81 0.01 -9.58; Si 3.81 0.01 -9.58; Si -1.90 3.31 -9.58; Si 1.91 3.31 -9.58; Ni 0.00 -2.19 -10.30; Ni -1.90 1.11 -10.30; Ni 1.91 1.11 -10.30; Si -3.80 -2.19 9.95; Si 3.81 -2.19 9.95; Si 0.00 4.41 9.95; Ni -3.80 -2.19 -10.30; Ni 3.81 -2.19 -10.30; Ni 0.00 4.41 -10.30; Si -1.90 -1.09 -11.09; Si 1.91 -1.09 -11.09; Si 0.00 2.21 -11.09; Si 5.72 1.11 9.95; Si 0.00 0.01 11.53; Ni 5.72 1.11 -10.30; Si 0.00 -4.39 -11.09; Si -3.81 2.21 -11.09; Si 3.81 2.21 -11.09; Si 1.91 -3.29 11.53; Si -3.81 0.01 11.53; Si -1.90 -3.29 11.53; Si 3.81 0.01 11.53; Si 1.91 3.31 11.53; Si -1.90 3.31 11.53; Ni 0.00 -2.19 12.25; Ni -1.90 1.11 12.25; Ni 1.91 1.11 12.25; Si -5.71 -1.09 -11.09; Si 0.01 -2.18 -12.75; Si -1.90 1.12 -12.75; Si 1.91 1.12 -12.75; Ni -3.81 -2.19 12.25; Ni 3.81 -2.19 12.25; Ni 0.00 4.41 12.25; Si -1.90 -1.09 13.05; Si 1.91 -1.09 13.05; Si 0.00 2.21 13.05; Si -3.80 -2.18 -12.75; Si 3.82 -2.18 -12.75; Si 0.01 4.42 -12.75; Ni -1.90 -1.08 -13.32; Ni 1.91 -1.08 -13.32; Ni 0.01 2.22 -13.32; Ni 5.72 1.11 12.26; Si 0.00 -4.39 13.05; Si -3.81 2.21 13.05; Si 3.81 2.21 13.05; Si 5.72 1.12 -12.75; Ni 0.01 -4.38 -13.32; Ni -3.80 2.22 -13.32; Ni 3.82 2.22 -13.32; Si 0.01 0.02 -14.19; Si -5.71 -1.09 13.05; Ni -5.71 -1.08 -13.32; Si -1.90 -3.28 -14.19; Si 1.91 -3.28 -14.19; Si -3.80 0.02 -14.19; Si 3.82 0.02 -14.19; Si -1.90 3.32 -14.19; Si 1.91 3.32 -14.19; Si 0.01 -2.18 14.70; Si -1.90 1.12 14.70; Si 1.91 1.12 14.70; Si -3.80 -2.18 14.70; Si 3.82 -2.18 14.70; Si 0.01 4.42 14.70; Ni -1.90 -1.08 15.27; Ni 1.91 -1.08 15.27; Ni 0.01 2.22 15.27; Si 5.72 1.12 14.70; Ni 0.01 -4.38 15.27; Ni -3.80 2.22 15.27; Ni 3.81 2.22 15.27; Si 0.01 0.02 16.14; Ni -5.71 -1.08 15.27; Si -1.90 -3.28 16.14; Si 1.91 -3.28 16.14; Si -3.80 0.02 16.14; Si 3.82 0.02 16.14; Si -1.90 3.32 16.14; Si 1.91 3.32 16.14"}, "run_times": ["relaxations with the learned potential PET-MAD, which propose the guest's sites, 3 runs (96 to 210 atoms): 75 to 235 s each on 16 vCPUs (AMD EPYC).", "r²SCAN relaxation, 2 runs (96 atoms): 52 to 134 s each on 8 vCPUs (AMD EPYC).", "r²SCAN single point, with a search for lower electronic states, in the DFT code, 2 runs (96 atoms): 416 to 427 s each on 8 vCPUs (AMD EPYC).", "PBEsol stresses of the perfect crystal, for its lattice, in the DFT code (3 atoms): 6 s on 16 vCPUs (AMD EPYC).", "PBEsol single point, with a search for lower electronic states, in the DFT code, 2 runs (96 atoms): 155 to 246 s each on 8 vCPUs (AMD EPYC).", "RPBE stresses of the perfect crystal, for its lattice, in the DFT code (3 atoms): 6 s on 16 vCPUs (AMD EPYC).", "RPBE single point, with a search for lower electronic states, in the DFT code, 2 runs (96 atoms): 210 to 243 s each on 8 vCPUs (AMD EPYC).", "r²SCAN relaxation, 2 runs (210 atoms): 12 to 20 s each on one H200.", "r²SCAN relaxation, 3 runs (210 atoms): 170 to 629 s each on 16 vCPUs (Intel Xeon).", "r²SCAN single point, with a search for lower electronic states, in the DFT code, in which at least one calculation stopped for want of memory (210 atoms): 977 s on 16 vCPUs (AMD EPYC).", "r²SCAN single point, with a search for lower electronic states, in the DFT code, 2 runs (210 atoms): 56 to 86 s each on one H200.", "r²SCAN single point, with a search for lower electronic states, in the DFT code, 2 runs (210 atoms): 866 to 1,723 s each on 16 vCPUs (Intel Xeon).", "PBEsol single point, with a search for lower electronic states, in the DFT code (210 atoms): 315 s on 16 vCPUs (AMD EPYC).", "PBEsol single point, with a search for lower electronic states, in the DFT code (210 atoms): 24 s on one H200.", "RPBE single point, with a search for lower electronic states, in the DFT code (210 atoms): 2,297 s on 16 vCPUs (Intel Xeon).", "RPBE single point, with a search for lower electronic states, in the DFT code, 2 runs (210 atoms): 28 to 42 s each on one H200.", "r²SCAN relaxation, 3 runs (210 atoms): 13 to 14 s each on one H100.", "r²SCAN single point, with a search for lower electronic states, in the DFT code, 2 runs (210 atoms): 89 to 106 s each on one H100.", "PBEsol single point, with a search for lower electronic states, in the DFT code, 2 runs (210 atoms): 31 to 33 s each on one H100.", "RPBE single point, with a search for lower electronic states, in the DFT code (210 atoms): 35 s on one H100."]}